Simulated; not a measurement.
{"formula": "Ra2FeWO6", "space_group": "I4/mmm", "property": "relaxed structure and formation energy", "method": {"name": "r²SCAN+U (U = 2.5 eV on Fe and 3 eV on W)", "program": "dft", "known_error": "On oxides and halides with a U in our tests, it missed measured formation enthalpies by 0.03 eV per atom and volumes by 1% on average."}, "notes": ["DFT took every step of the relaxation. No distortion of lower symmetry was looked for, except any that an order of spins or orbitals brings, so the crystal may be unstable against one.", "The values with spin–orbit coupling rest on a further run, with no atom moved and the spins started along c. All the others leave it out.", "The hull is built from a list of measured and predicted phases of these elements, in the same method. Most of those were relaxed by a learned potential and then loosely by DFT, which in a few left the potential's cell as it was.", "The energies of the metals with a U, and of O₂, F₂ and Cl₂, each have a shift that is fitted to measured formation enthalpies.", "A label such as O1 counts that element's sites, in the structure's order.", "The formation energy is relative to bcc Ra, Fe's fitted energy, W's fitted energy and O₂'s fitted energy.", "Nearly all the compounds of Ra from which the hull is built are copies of like elements' compounds, so a missing competing phase is likelier than usual.", "Radium has no stable isotope, so this crystal is radioactive.", "Its gap is called direct or indirect in the zone of the magnetic cell, which is twice as large as the crystal's primitive cell and folds its bands.", "The formation energy isn't corrected for spin–orbit coupling.", "In our tests on oxides, the gap in r²SCAN with a U missed measured ones by 0.5 eV on average, and was about as often too wide as too narrow.", "r²SCAN+U can choose the wrong magnetic order, or give one to a crystal that really has none."], "caution": "Some of these results are doubtful; see the notes after them.", "values": {"formation_energy_eV_per_atom": -2.589, "energy_above_hull_meV_per_atom": 0, "band_gap_eV": 2.0, "gap_is_direct": true, "least_direct_gap_eV": 2.0, "density_g_per_cm3": 9.17, "volume_Å3_per_atom": 14.26, "magnetic_order": "antiferromagnetic", "kind_of_order_is_decided_in_this_method": true, "net_moment_μB_per_formula_unit": 0.0, "band_gap_with_spin_orbit_eV": 1.98, "dimensions_of_bonding": 3, "is_polar": false, "nearest_neighbours_Å": {"W–O": 1.93, "Fe–O": 2.07, "Ra–O": 2.92}, "neighbours": {"Ra": "12 O (8 at 2.92 and 4 at 2.98 Å) [RaO₁₂ cuboctahedron]", "Fe": "6 O (2 at 2.07 and 4 at 2.28 Å) [FeO₆ octahedron, uneven bonds]", "W": "6 O (4 at 1.93 and 2 at 1.95 Å) [WO₆ octahedron]", "O1": "1 W at 1.95 Å, 1 Fe at 2.07 Å (W–O–Fe 180°) and 4 Ra at 2.98 Å", "O2": "1 W at 1.93 Å, 1 Fe at 2.28 Å (W–O–Fe 180°) and 4 Ra at 2.92 Å"}, "shortest_distances_of_other_pairs_Å": {"Ra–Fe": 3.59, "Ra–W": 3.59}, "lowest_mixture_of_other_formulas": [{"formula": "Ra3Fe2WO9", "space_group": "P6_3mc", "share_of_atoms": 0.5, "formation_energy_eV_per_atom": -2.508, "structure_is_by_analogy": true}, {"formula": "Ra3W2O9", "space_group": "R-3c", "share_of_atoms": 0.467, "formation_energy_eV_per_atom": -2.823, "structure_is_by_analogy": true}, {"formula": "Fe", "share_of_atoms": 0.033}], "energy_above_that_mixture_meV_per_atom": -18}, "structure": {"cell": {"a": 5.954, "c": 8.046}, "sites": [["Ra", "4d", 0, 0.5, 0.25], ["Fe", "2a", 0, 0, 0], ["W", "2b", 0, 0, 0.5], ["O", "4e", 0, 0, 0.2576], ["O", "8h", 0.2708, 0.2708, 0]], "relaxed_in": "r²SCAN+U (U = 2.5 eV on Fe and 3 eV on W)", "before_relaxation": {"source": "a guess, made by putting other elements into another crystal's structure, with its cell estimated from like compounds, by learned potentials and a fit to DFT's volumes", "space_group": "I4/mmm", "cell": {"a": 5.831, "c": 7.969}, "sites": [["Ra", "4d", 0, 0.5, 0.25], ["Fe", "2a", 0, 0, 0], ["W", "2b", 0, 0, 0.5], ["O", "4e", 0, 0, 0.2522], ["O", "8h", 0.2581, 0.2581, 0]]}}, "notes_on_the_results": {"notes": ["Through its 12 O, Ra shares faces with 6 Ra, 4 Fe and 4 W, and corners with 12 Ra. Through its 6 O, Fe shares faces with 8 Ra, and corners with 6 W. Through its 6 O, W shares faces with 8 Ra, and corners with 6 Fe.", "No other structure of this formula was found to lie lower.", "The relaxed crystal is itself among the listed phases, one built by analogy with a form of Ba₂FeWO₆.", "The lowest calculated mixture of competing phases rests on the fitted energy of Fe, with which that metal's compounds are usually off by 0.1 eV for each of its atoms, and seldom by over 0.3. Alloys and other metal-rich compounds of Fe are left out in r²SCAN+U, and one of them might lower the mixture.", "Occupations of the d shells' natural orbitals, out of 1 for each spin, with U = 2.5 eV on Fe and 3 eV on W: Fe, majority 1.00 × 3, 0.99 × 2 and minority 0.98, 0.12, 0.06, 0.04 × 2; W, 0.39 × 2, 0.36, 0.35 × 2 in both spins.", "The electrons with a U may settle in several states, and this is the lowest that a search found in this cell."]}, "run_times": {"relaxation_and_ground_state": ["r²SCAN+U single point, 13 runs: from 6 s (10 atoms, 75 k-points, spin-polarised, light settings) to 69 s (10 atoms, 7×7×7 k-mesh, spin-polarised) on 4 vCPUs, summing to 6.0 min.", "r²SCAN+U single point (20 atoms, 256 k-points, spin-polarised): 2.1 min on 16 vCPUs (Intel Xeon).", "r²SCAN+U search for the lowest filling of the orbitals, 2 runs (spin-polarised, light settings): 15 s (20 atoms, 15 k-points) and 52 s (10 atoms, 16 k-points) on 4 vCPUs.", "r²SCAN+U relaxation (10 atoms, 5×5×5 k-mesh, spin-polarised, 7 steps): 54 s on 4 vCPUs (AMD EPYC).", "r²SCAN+U single point with band energies, 4 runs (20 atoms, spin-polarised): from 31 s (24 k-points, bands at 11 k-points) to 70 s (256 k-points, bands at 87 k-points) on 16 vCPUs (Intel Xeon), summing to 3.7 min.", "r²SCAN+U+SOC single point with band energies (20 atoms, 24 k-points, bands at 11 k-points): 2.4 min on 16 vCPUs (Intel Xeon).", "Together these used 2.7 vCPU-hours."]}}